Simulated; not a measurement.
{"formula": "Cs2TeCl6", "space_group": "Fm-3m", "property": "relaxed structure and formation energy", "method": {"name": "r²SCAN+rVV10", "program": "dft", "known_error": "On compounds with a large volume per atom in our tests, it missed measured formation enthalpies by 0.06 eV per atom and volumes by 1.7% on average. Its competing phases and elements may have used one too. Put on one zero, their energies agreed within 0.13 meV per atom in nine of ten, but about one magnetic run in fifty ended in another state."}, "notes": ["A learned potential took the relaxation's first steps, and DFT finished it. No distortion of lower symmetry was looked for, except any that an order of spins or orbitals brings, so the crystal may be unstable against one.", "The values with spin–orbit coupling rest on a further run, with no atom moved. All the others leave it out.", "The hull is built from a list of measured and predicted phases of these elements, in the same method. Most of those were relaxed by a learned potential and then loosely by DFT, which in a few left the potential's cell as it was.", "The formation energy is relative to bcc Cs, trigonal Te and Cl₂ molecules.", "Our list of phases has no other structure of this formula, so none was compared.", "The gap of a halide in r²SCAN+rVV10 is typically 25 to 35% too narrow, by our tests.", "With spin–orbit coupling a gap in r²SCAN+rVV10 is usually too narrow, so it needn't be nearer the real one than the gap without."], "structure": {"cell": {"a": 10.37}, "sites": [["Cs", "8c", 0.25, 0.25, 0.25], ["Te", "4a", 0, 0, 0], ["Cl", "24e", 0.2462, 0, 0]], "relaxed_in": "r²SCAN+rVV10", "before_relaxation": {"source": "a measured one from the Crystallography Open Database", "space_group": "Fm-3m", "cell": {"a": 10.449}, "sites": [["Cs", "8c", 0.25, 0.25, 0.25], ["Te", "4a", 0, 0, 0], ["Cl", "24e", 0.24, 0, 0]]}}, "values": {"formation_energy_eV_per_atom": -1.615, "energy_above_hull_meV_per_atom": 0, "cohesive_energy_eV_per_atom": 2.94, "band_gap_eV": 2.76, "gap_is_direct": false, "least_direct_gap_eV": 2.98, "density_g_per_cm3": 3.61, "volume_Å3_per_atom": 30.98, "magnetic_order": "none", "formation_energy_with_spin_orbit_eV_per_atom": -1.608, "band_gap_with_spin_orbit_eV": 2.64, "least_direct_gap_with_spin_orbit_eV": 2.87, "dimensions_of_bonding": 3, "is_polar": false, "nearest_neighbours_Å": {"Te–Cl": 2.55, "Cs–Cl": 3.67}, "neighbours": {"Cs": "12 Cl at 3.67 Å [CsCl₁₂ cuboctahedron]", "Te": "6 Cl at 2.55 Å [TeCl₆ octahedron]", "Cl": "1 Te at 2.55 Å and 4 Cs at 3.67 Å"}, "lowest_mixture_of_other_formulas": [{"formula": "Cs3TeCl7", "space_group": "Cm", "share_of_atoms": 0.815, "formation_energy_eV_per_atom": -1.667, "structure_is_from": "Alexandria"}, {"formula": "TeCl4", "space_group": "C2/c", "share_of_atoms": 0.185, "formation_energy_eV_per_atom": -0.803, "structure_is_from": "the Materials Project"}], "energy_above_that_mixture_meV_per_atom": -107}, "measured": ["Measured at an unlisted temperature: a = 10.449 Å (Naturwissenschaften 21, 704, 1933; COD 1010401). Cells that old were often given in kX units, and so may be 0.2% too short. The relaxed volume is 2.2% smaller. In the measured cell, the relaxed fractional coordinates put every atom within 0.07 Å of its measured place.", "The measured highest Raman-active phonon that isn't an LO mode is 289 cm⁻¹, at room temperature, by Raman spectroscopy, on a single crystal (Folgueras et al., 2021).", "Measured: density 3.5 g/cm³ (K2PtCl6 type, 298 K, pycnometry in CCl4).", "Measured: density 3.49 g/cm³ (K2PtCl6 type, 298 K, pycnometry in toluene).", "Measured: optical gap 3.15 eV (powder, 300 K, UV-vis absorption).", "Measured: optical gap 2.51 eV (powder, optical absorption edge).", "Measured: volume 31.69 Å³/atom (diffraction).", "Measured: volume 31.65 Å³/atom (diffraction)."], "notes_on_the_results": {"notes": ["The relaxed crystal is itself among the listed phases, one from the Materials Project, and the Materials Project or the COD lists a sample in its space group.", "No moments survive from a start with parallel spins.", "The band gap is indirect, from W to L. The least direct gap lies at L."]}, "run_times": {"relaxation_and_ground_state": ["r²SCAN+rVV10 single point, 3 runs (9 atoms): from 5 s (3×3×3 k-mesh) to 8 s (5×5×5 k-mesh) on 4 vCPUs (AMD EPYC), summing to 20 s.", "r²SCAN+rVV10 relaxation (9 atoms, 3×3×3 k-mesh, 4 steps): 7 s on 4 vCPUs (AMD EPYC).", "r²SCAN+rVV10 single point with band energies, 2 runs (9 atoms, 4×4×4 k-mesh): 7 s (bands at 13 k-points) and 8 s (bands at 22 k-points) on 4 vCPUs (AMD EPYC).", "r²SCAN+rVV10+SOC single point with band energies, 2 runs (9 atoms, 3×3×3 k-mesh): 7 s (bands at 10 k-points) and 7 s (with a search for the band edges over many further k-points) on 16 vCPUs (AMD EPYC).", "Together these used 6.5 vCPU-minutes."]}}